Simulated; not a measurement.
{"formula": "ZnBeS2", "space_group": "P3m1", "property": "lattice thermal conductivity", "of": {"temperature_K": 600}, "method": {"name": "the phonons' Boltzmann equation with three-phonon, four-phonon and isotope scattering, and wave-like tunnelling between branches, on forces from r²SCAN", "program": "The DFT code, phono3py 4.13 and FourPhonon 1.3, with our own scripts for the force constants", "known_error": "In our test of r²SCAN near 300 K on 44 crystals that are bonded in three dimensions, it lay typically 13% above single crystals' measured values and 50% above polycrystals', and one in ten was off by a factor of 2."}, "notes": ["Zn and Be are ordered here on sites with like surroundings, over which a real sample may mix them at random. The conductivity is the ordered model's. Scattering by disorder is left out, so the disordered alloy's may be several times lower, above all where it mixes unlike masses.", "The conductivity is a mean over directions, for the perfect lattice as it is at 0 K, whether or not that survives to this temperature.", "The force constants were fitted to the forces in 150 randomly displaced supercells, with Born charges found by perturbation theory with r²SCAN.", "The strongest bonds set the cubic forces' share, which says little of a loosely held atom.", "The carriers' medians are weighted by the heat that each mode carries, and that of the free path needn't be the product of the other two. These medians follow whichever modes still carry the heat, so more scattering can raise them.", "Branches are counted from the lowest at each wavevector.", "The phonons' mesh has 3,971 wavevectors, and a listed mode's share of the heat is that of all its equivalent wavevectors together. The modes nearest Γ also stand for the longer waves that the mesh misses, so their shares, and those of the lowest frequencies, depend on the mesh.", "Tunnelling between branches is in the conductivity, and is left out of the shares of the heat and of the medians.", "The grains' walls are taken to scatter every phonon. The values by axis within one grain include tunnelling.", "An element's sites are numbered in the order in which the structure lists them.", "Wavevectors q are in the reciprocal axes of the conventional cell.", "The remaining notes are on the crystal's structure and ground state.", "The gap in r²SCAN is typically 20 to 30% too narrow, by our tests."], "caution": "The crystal's structure or ground state is in some doubt; see the notes after the results.", "structure": {"cell": {"a": 3.62, "c": 5.992}, "sites": [["Zn", "1a", 0, 0, 0], ["Be", "1b", "1/3", "2/3", 0.4965], ["S", "1a", 0, 0, 0.3864], ["S", "1b", "1/3", "2/3", 0.8468]], "relaxed_in": "r²SCAN", "starting_structure": "a calculated one from the Alexandria database"}, "values": {"conductivity_W_per_m_K": 12, "conductivity_by_axis_W_per_m_K": {"a": 13, "b": 13, "c": 10}, "isotopically_pure_conductivity_W_per_m_K": 12, "conductivity_in_100_nm_grains_W_per_m_K": 6.6, "conductivity_by_axis_within_one_100_nm_grain_W_per_m_K": {"a": 7.7, "b": 7.7, "c": 4.4}, "frequency_below_which_heat_is_carried_in_100_nm_grains_cm-1": {"50%": 104, "90%": 230}, "percent_of_heat_by_the_lowest_three_branches_in_100_nm_grains": 64, "lattice_thermal_diffusivity_mm2_per_s": 5.1, "isochoric_heat_capacity_MJ_per_m3_K": 2.32, "heat_carriers": {"median_free_path_nm": 57, "median_speed_km_per_s": 3.4, "median_lifetime_ps": 16, "percent_of_heat_capacity_that_carries_half_the_heat": 0.78}, "frequency_below_which_heat_is_carried_cm-1": {"50%": 67, "90%": 203}, "percent_of_heat_by_frequency_cm-1": {"0 to 25": 17, "25 to 50": 25, "50 to 75": 13, "75 to 100": 14, "100 to 125": 9, "125 to 150": 5, "150 to 175": 3, "175 to 200": 4, "200 to 225": 4, "225 to 250": 3, "over 250": 4}, "percent_of_heat_by_branch": {"1": 25, "2": 31, "3": 22, "4": 10, "5": 8, "6": 1, "7 to 12": 2}, "modes_that_carry_the_most_heat": [{"branch": 2, "at": "q = (1/19, 0, 0)", "equivalent_wavevectors": 6, "frequency_cm-1": 20, "speed_km_per_s": 3.6, "lifetime_ps": 390, "percent_of_heat": 7.5}, {"branch": 1, "at": "q = (1/19, 0, 0)", "equivalent_wavevectors": 6, "frequency_cm-1": 20, "speed_km_per_s": 3.4, "lifetime_ps": 190, "percent_of_heat": 3.3}, {"branch": 1, "at": "q = (0, 0, 1/11)", "equivalent_wavevectors": 2, "frequency_cm-1": 17, "speed_km_per_s": 3.3, "lifetime_ps": 570, "percent_of_heat": 3.0}, {"branch": 2, "at": "q = (0, 0, 1/11)", "equivalent_wavevectors": 2, "frequency_cm-1": 17, "speed_km_per_s": 3.3, "lifetime_ps": 570, "percent_of_heat": 3.0}, {"branch": 3, "at": "q = (1/19, 0, 0)", "equivalent_wavevectors": 6, "frequency_cm-1": 36, "speed_km_per_s": 6.2, "lifetime_ps": 51, "percent_of_heat": 2.9}, {"branch": 1, "at": "q = (0, 1/19, 1/11)", "equivalent_wavevectors": 6, "frequency_cm-1": 27, "speed_km_per_s": 3.4, "lifetime_ps": 200, "percent_of_heat": 2.9}, {"branch": 3, "at": "q = (1/19, 0, 1/11)", "equivalent_wavevectors": 6, "frequency_cm-1": 49, "speed_km_per_s": 6.3, "lifetime_ps": 50, "percent_of_heat": 2.5}, {"branch": 3, "at": "q = (0, 1/19, 1/11)", "equivalent_wavevectors": 6, "frequency_cm-1": 48, "speed_km_per_s": 6.3, "lifetime_ps": 42, "percent_of_heat": 2.1}], "heat_capacity_weighted_anharmonic_linewidth_percent_of_frequency": 2.0, "cubic_forces_at_classical_thermal_displacements_percent_of_harmonic": 24, "four_phonon_percent_of_heat_carrying_phonons_scattering": 15, "tunnelling_percent_of_conductivity": 1}, "ground_state": {"method": "r²SCAN", "program": "dft", "energy_above_hull_meV_per_atom": 56, "magnetic_order": "none"}, "notes_on_the_results": {"notes": ["The conductivity would be 19% higher without four-phonon scattering, and 2% lower in the relaxation-time approximation.", "Our own correction for the longest sound waves, which phono3py's mesh samples poorly, gives 13% of the conductivity.", "By the fitted force constants, the lowest optical mode at Γ is 114 cm⁻¹, moving the atoms mostly perpendicular to c, with 61% of its kinetic energy on S (56% on S1), 26% on Zn and 14% on Be; and the lowest mode of the waves that double the cell, at A, is 65 cm⁻¹, moving the atoms mostly perpendicular to c, with 68% of its kinetic energy on Zn and 30% on S (28% on S2). A mode can be low because its atoms are heavy, so these shares needn't show which atom is held most loosely.", "A separate calculation of its harmonic spectrum, by frozen waves, found no imaginary mode at its own wavevectors.", "The remaining notes are on the crystal's structure and ground state.", "Another structure of this formula, one from the Materials Project in space group R3m, lies 5 meV per atom below the crystal."]}, "run_times": {"this_property": ["Drawing of randomly displaced supercells: 1 s on 4 vCPUs (AMD EPYC).", "r²SCAN single point, 144 runs: from 7 s (16 atoms, 3×3×3 k-mesh) to 16 s (28 atoms, 20 k-points) on 4 vCPUs, summing to 26 min.", "r²SCAN single point, 10 runs (32 atoms): from 6 s (18 k-points) to 11 s (36 k-points) on 16 vCPUs, summing to 82 s.", "r²SCAN DFPT permittivity and Born charges with their ground state (4 atoms, 196 k-points, further k-points of its own for the field's response): 16 s on 4 vCPUs (AMD EPYC).", "phono3py and FourPhonon, phonon Boltzmann transport with three-phonon scattering and randomly sampled four-phonon processes, after a fit of force constants to given forces (4 atoms, 3,971 three-phonon q-points): 4.2 min on 16 vCPUs (AMD EPYC).", "Together these used 3.2 vCPU-hours."]}}